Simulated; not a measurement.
{"formula": "Ni3PtZn4", "space_group": "Pmmm", "property": "Bader charges", "method": {"name": "r²SCAN, with Bader's analysis of the density", "program": "our DFT code", "known_error": "In our tests on over 100 crystals, our DFT code's and VASP's mean charges of an element differed by 0.01 e in the median, and by about 0.3 e at most, in perchlorates, where our DFT code's match a calculation with all the electrons."}, "notes": ["Sites are numbered by element in the order of the structure's list, and are given only where an element's atoms differ by 0.05 e or more.", "A Bader charge is not an oxidation state: in a salt it's usually smaller, and in an alloy it also counts how the atoms share the space.", "Our own script averages the atoms' charges, and gives any maximum of the density on a bond between two like atoms of a non-metal or metalloid to those atoms.", "Electrons between the atoms, as in an electride, count as an atom's unless the density has a maximum there.", "The values leave out spin–orbit coupling."], "values": {"mean_charges_e": {"Ni": -0.17, "Pt": -0.91, "Zn": 0.35}, "charges_of_unlike_sites_e": {"Ni1": -0.22, "Ni2": -0.14, "Zn1": 0.23, "Zn2": 0.49, "Zn3": 0.35}, "mean_basin_volumes_Å3": {"Ni": 12.1, "Pt": 18.3, "Zn": 10.9}}, "structure": {"cell": {"a": 3.344, "b": 3.841, "c": 7.658}, "sites": [["Ni", "1a", 0, 0, 0], ["Ni", "2r", 0, 0.5, 0.242], ["Pt", "1c", 0, 0, 0.5], ["Zn", "1f", 0.5, 0.5, 0], ["Zn", "1h", 0.5, 0.5, 0.5], ["Zn", "2s", 0.5, 0, 0.2382]], "relaxed_in": "r²SCAN", "starting_structure": "a calculated one from the Alexandria database"}, "ground_state": {"method": "r²SCAN", "program": "our DFT code", "energy_above_hull_meV_per_atom": 15, "magnetic_order": "none"}, "run_times": {"this_property": ["Our DFT code, r²SCAN single point with Bader charges (8 atoms, 880 k-points): 44 s on 4 vCPUs (AMD EPYC)."]}}